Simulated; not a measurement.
{"fragment": "Mo(PhEt)2", "formula": "MoC16H20", "covered_by": "NH*, 16 in the cell, or 9.1 a nm²", "abbreviations": {"PhEt": "ethylbenzene, C8H10"}, "face": "Mo(110)", "about": "Part of a network of reactions for the thermal atomic layer deposition of Mo on itself. The slab was cut from the crystal at rev-vdW-DF2's lattice (a = 3.149 Å), and is 6.7 Å thick, with its lowest 50% of atoms held. In rev-vdW-DF2's tests of this slab with Cl, CO and an adatom, a finer k-mesh than the energies' moved an energy of adsorption by up to 0.03 eV (1.5%), a wider cell (where the site was the same) by 0.02 eV (0.8%), and more held layers by 0.02 eV (0.9%), where the percentages are of those energies' mean size. ", "method": "Plane-wave PAW DFT in our DFT code. rev-vdW-DF2 made the structures and vibrations, from starts that learned potentials proposed, and r²SCAN+rVV10, optB88-vdW and RPBE are single points on those structures. optB88-vdW is close kin to rev-vdW-DF2, so their agreement shows little. RPBE has no dispersion, so it binds large fragments too weakly, to the slab and to each other. A star marks what is adsorbed. Energies are electronic, with no zero-point energy unless they say so. PET-MAD ran with D3 dispersion. The slab is Mo100, with its lowest 50 atoms held, in a cell of 1.75 nm² by 27.5 Å, with a dipole correction. Its k-mesh is 2×2 shifted for structures and 3×3 for energies, which are extrapolated from a Gaussian smearing of 0.2 eV. Each energy had a search for lower electronic states. rev-vdW-DF2's also tested for a magnet, and the other methods have spin only where it found one. In a bond or a structure the slab's atoms are marked (s) and the layer's (l), and z is from the slab's highest atom under the layer alone. Atoms count as bonded within 1.22 times the sum of their covalent radii plus 0.1 Å, and hollows of different stacking aren't told apart. Wavenumbers are with the slab held still, so by the reduced mass the stretch of a bond to one of its atoms is too low, by up to about half where that atom is much the lighter. The layer is held still too, so the stretch of a heavy atom's bond to one of its light atoms can be several times too low. The layer's copies are spectators, and whatever the equation names is added to them. Every structure has that same count, which stay whole on the slab but are arranged anew, and its energy is taken against the layer alone, as its own search arranged it, which needn't be the lowest way. What is added can squeeze the spectators into the rest of a small cell, which can cost more than on a wide face at this coverage. Only a metal atom that is added, bare or in a complex, may bond to spectators, and not if one of its ligands is their like. Any other bond to one counts as another species, and so as another step. Whether such a layer would form, or last at a process's temperature, isn't tested here.", "the_layer_alone_in_rev-vdW-DF2": {"copies_by_their_bonds": {"N to 3 Mo": 11, "N to 4 Mo": 5}}, "known_errors": ["Against 9 binding energies of H, O and small molecules on Ru, Rh and Ir, derived from measurements, the mean absolute error was 0.33 eV (29% of the mean size) in rev-vdW-DF2, 0.49 (43%) in r²SCAN+rVV10, 0.33 (29%) in optB88-vdW and 0.29 (25%) in RPBE. In rev-vdW-DF2, all of them were too strong. RPBE's error is mostly that of NH₃ and two alkanes, which it binds too weakly or not at all. In rev-vdW-DF2, 7 differences between them of over 0.2 eV (0.61 on average) were 25% off, and 100% had the right sign. So rev-vdW-DF2 missed our pass mark (0.2 eV and 25%, with differences under 50% off and 85% right in sign). Trends between faces are barely tested. No measured case had a halogen, a precursor or a large ligand, or was on Mo or a compound.", "In all 26 whole reactions that were checked against tabulated enthalpies (of metal halides, carbonyls and RuO₄), all four methods put the way from the gaseous precursor to the film too far uphill, by a mean 1.6 to 1.9 eV a molecule (47% to 57% of the mean size). Their spread doesn't show this error, and how it's shared among the steps is unknown.", "That check is of clean faces. Among spectators only two values were checked, water's binding among O on Ru and CO's barrier to burning among O on Rh (with 0.44 of a layer, against the measured 0.5), and the mean absolute error was 0.18 eV (20% of the mean size) in rev-vdW-DF2, 0.33 (37%) in r²SCAN+rVV10, 0.18 (21%) in optB88-vdW and 0.27 (30%) in RPBE. These are too few for a pass.", "A lower arrangement may exist. A fragment that is no step's reactant has seldom had such a start.", "Of 161 random states and tops on covered faces, a search twice as long from another seed found one lower by over 0.1 eV for 29 (18%), by 1.12 eV at most, and only a higher one for 25. It found one for 1 of the 2 that had none.", "In 14 random cases with no spin in the narrower cells, VASP's r²SCAN+rVV10 gave the saddles' heights over their two ends within 0.008 eV of this program's on average (1.0% of their mean size), and 0.04 eV at worst."], "search": "The learned potential PET-MAD relaxed 56 starts, and then 32 changes to the lowest. The starts brought the free molecule down onto the layer or into a hole in it, or took its poses from the clean face, so a lower form may lie behind a barrier. One more had DFT's state on the clean face, held while the spectators settled. Another learned potential relaxed the lowest again. DFT relaxed 6 of the proposed structures.", "reaction": "Mo(PhEt)2(g) → Mo(PhEt)2*", "its_energy_eV": {"covered": {"rev-vdW-DF2": -0.86, "r²SCAN+rVV10": -1.06, "optB88-vdW": -1.09, "RPBE": 0.51, "range": "1.60 eV, 182% of their mean size (0.23 eV without RPBE)", "signs": "differ, but only by RPBE's"}, "clean": {"rev-vdW-DF2": -2.2, "r²SCAN+rVV10": -2.51, "optB88-vdW": -2.11, "RPBE": 0.21}}, "rise_from_the_clean_face_eV": {"rev-vdW-DF2": 1.34, "r²SCAN+rVV10": 1.45, "optB88-vdW": 1.02, "RPBE": 0.3, "range": "1.15 eV, 112% of their mean size (0.43 eV without RPBE)", "signs": "agree"}, "in_rev-vdW-DF2": {"bonded": "no bond to the slab", "bonded_on_the_clean_face": "C to 1 Mo (×3); C to 3 Mo; C to 2 Mo", "bonds_to_the_slab_Å": "none, and the nearest contact is 2.78 Å", "own_bonds_Å": {"C2–C6": 1.53, "Mo1–C9": 2.28, "C6–C9": 1.51, "Mo1–C10": 2.28, "C9–C10": 1.43, "Mo1–C12": 2.3, "C10–C12": 1.42, "Mo1–C14": 2.3, "C12–C14": 1.42, "Mo1–C16": 2.3, "C14–C16": 1.42, "Mo1–C18": 2.28, "C9–C18": 1.43, "C16–C18": 1.42, "C20–C24": 1.53, "Mo1–C27": 2.3, "C24–C27": 1.51, "Mo1–C28": 2.28, "C27–C28": 1.43, "Mo1–C30": 2.27, "C28–C30": 1.42, "Mo1–C32": 2.27, "C30–C32": 1.42, "Mo1–C34": 2.29, "C32–C34": 1.42, "Mo1–C36": 2.3, "C27–C36": 1.43, "C34–C36": 1.42}, "bader_charge_e": 0.02, "bader_charges_e": {"Mo1": 0.97, "C2": 0.03, "C6": 0.07, "C9": -0.1, "C10": -0.12, "C12": -0.11, "C14": -0.14, "C16": -0.12, "C18": -0.12, "C20": 0.04, "C24": 0.06, "C27": -0.09, "C28": -0.12, "C30": -0.11, "C32": -0.11, "C34": -0.12, "C36": -0.14}, "work_function_eV": {"the_layer_alone": 3.08, "with_it": 2.87}, "wavenumbers_cm-1": "26 29 32 37 42 56 62 75 77 92 112 154 174 209 212 238 257 301 321 341 364 367 371 401 407 424 439 473 491 530 564 599 618 625 653 741 747 770 771 786 796 818 833 850 855 880 885 907 925 950 957 974 979 987 989 1000 1006 1043 1053 1061 1063 1114 1115 1122 1125 1173 1183 1226 1241 1273 1289 1300 1320 1351 1360 1378 1385 1388 1391 1420 1423 1429 1434 1435 1445 1445 1448 1455 1459 1496 1501 2874 2933 2935 2941 2948 2967 3011 3011 3012 3013 3016 3024 3043 3050 3051 3053 3064 3065 3074 3078", "to_the_nearest_spectators_Å": ["H37–H(l) 2.08", "H22–H(l) 2.09", "H26–H(l) 2.36"], "structure_Å": "Mo1 0.00 0.00 5.14; C2 -0.23 3.83 7.96; H3 0.79 4.19 7.76; H4 -0.48 4.06 9.00; H5 -0.91 4.40 7.31; C6 -0.35 2.33 7.68; H7 0.32 1.77 8.35; H8 -1.38 1.98 7.90; C9 -0.01 1.99 6.25; C10 1.33 1.70 5.87; H11 2.11 1.64 6.64; C12 1.67 1.45 4.51; H13 2.70 1.22 4.22; C14 0.65 1.49 3.52; H15 0.90 1.30 2.47; C16 -0.69 1.79 3.88; H17 -1.46 1.82 3.09; C18 -1.01 2.04 5.23; H19 -2.05 2.26 5.52; C20 -3.83 -0.46 4.41; H21 -3.35 0.50 4.17; H22 -4.76 -0.53 3.83; H23 -4.11 -0.44 5.48; C24 -2.90 -1.62 4.07; H25 -3.42 -2.58 4.27; H26 -2.69 -1.59 2.99; C27 -1.58 -1.64 4.82; C28 -1.50 -1.34 6.21; H29 -2.39 -1.02 6.76; C30 -0.26 -1.41 6.90; H31 -0.21 -1.15 7.96; C32 0.93 -1.78 6.21; H33 1.88 -1.81 6.74; C34 0.86 -2.10 4.83; H35 1.76 -2.39 4.29; C36 -0.39 -2.04 4.15; H37 -0.43 -2.27 3.08; H(l) 0.68 -3.63 1.97; H(l) -6.12 -0.58 2.24; H(l) -2.13 -3.65 1.98"}, "notes": ["Mo(PhEt)2* is bound differently on the clean face (C to 1 Mo (×3); C to 3 Mo; C to 2 Mo), so the two faces' values are of unlike states."], "doubts": ["Some of these results are doubtful; see the notes after them."], "notes_on_the_results": {"doubts": ["Mo(PhEt)2* had the program's warning on its electronic state: density in vacuum."]}, "run_times": ["a search for a fragment's layers with the learned potential PET-MAD (158 atoms): 1,638 s on 16 vCPUs (AMD EPYC).", "anneals by molecular dynamics, and relaxations with a learned potential, and not DFT (132 atoms): 91 s on one shared H100.", "relaxations with a learned potential, and not DFT, 2 runs (132 to 169 atoms): 2 to 3 s each on one shared H100.", "rev-vdW-DF2 relaxation of a slab in our DFT code, 10 runs (132 to 169 atoms): 108 to 3,413 s each on 16 vCPUs (AMD EPYC, Intel Xeon).", "rev-vdW-DF2 single point on a slab in our DFT code, with a search for lower electronic states, 2 runs (132 atoms): 95 to 400 s each on 16 vCPUs (AMD EPYC).", "a search for a fragment's poses with the learned potential PET-MAD (137 atoms): 719 s on 16 vCPUs (AMD EPYC).", "a search for a fragment's poses among spectators with the learned potential PET-MAD (169 atoms): 758 s on 16 vCPUs (Intel Xeon).", "a search for spectators' places around a held fragment with the learned potential PET-MAD (169 atoms): 270 s on 16 vCPUs (Intel Xeon).", "a run of our DFT code that needed more memory, 2 runs (132 to 169 atoms): 382 to 400 s each on 16 vCPUs (AMD EPYC).", "rev-vdW-DF2 single point on a slab in our DFT code, with a search for lower electronic states, 2 runs (132 to 169 atoms): 460 to 915 s each on 32 vCPUs (Intel Xeon).", "r²SCAN+rVV10 single point on a slab in our DFT code, with a search for lower electronic states, 2 runs (132 to 169 atoms): 443 to 609 s each on 16 vCPUs (AMD EPYC).", "optB88-vdW single point on a slab in our DFT code, with a search for lower electronic states, 2 runs (132 to 169 atoms): 147 to 213 s each on 16 vCPUs (AMD EPYC).", "RPBE single point on a slab in our DFT code, with a search for lower electronic states, 2 runs (132 to 169 atoms): 140 to 169 s each on 16 vCPUs (AMD EPYC).", "rev-vdW-DF2 force constants of an adsorbate by finite differences in our DFT code, 7 runs (169 atoms): 1,346 to 4,300 s each on 16 vCPUs (AMD EPYC, Intel Xeon)."]}